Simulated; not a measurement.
{"material": "amorphous Si₀.₉Ti₀.₁O₁.₇₁N₀.₁₉ on 4H-SiC", "family": "amorphous insulators on GaN and silicon carbide", "design": {"channel": "4H-SiC", "host": "Si", "guest": "Ti", "share": 0.1, "nitrogen": 0.1}, "what": "one periodic stack of amorphous Si₀.₉Ti₀.₁O₁.₇₁N₀.₁₉ and 4H-SiC(0001), with two interfaces", "formula": "Ti4C120H24N8O76Si154", "method": "Quenched from the melt with the learned potential PET-MAD, and partly relaxed in r²SCAN with the channel's inner planes held. The barriers use this stack's line-up, HSE06 edges for the channel, and dielectric-dependent PBE0 edges for the vibrating glass. The channel is two mirrored halves, whose backs are capped with hydrogen and face each other across a gap.", "check_against_measurements": {"summary": "Barriers for holes were compared with 18 photoemission values from three groups, mostly of simple oxides on GaN. A change of insulator within one group's values was 0.63 eV off, against 1.03 eV for predicting no change, but among the metal oxides alone it was hardly better than predicting no change. Barriers for electrons failed the same check (1.6 eV off, no better than no change), and oxynitrides, the interface's own dipole and the other properties are unchecked.", "properties": {"barrier for holes": {"bar": "missed, with an error in a change of 0.63 eV, where 0.5 was allowed and predicting no change gives 1.03", "least_change_taken_as_resolved": "0.65 eV"}}, "failed": {"barrier for electrons": "an error in a change of 1.63 eV, against a bar of 0.50 and 1.60 for predicting no change"}}, "caveats": ["The hybrid's gaps of these glasses can miss those of real films by about 2 eV either way. Silica's is 9.9 eV against a measured 8.9 (Afanas'ev and Stesmans, 2000), and MgO's barriers on GaN are 2.3 eV for holes and 0.1 for electrons, against a measured 1.2 and 2.8 (Supardan and colleagues, 2019)."], "caution": "Some of these results are doubtful; see the notes after them.", "against_photoemission": "This very pair wasn't compared. In the check's SiO₂ on 4H-SiC, the insulator's conduction edge over the channel's valence edge is 0.13 eV above one group's measured value, and the barrier for holes is 0.88 eV above one group's measured value. Nitrogen moves the valence edge, and this design may miss by another amount.", "quench_ps": 13.8, "barriers_ev": {"electrons": 2.986, "holes": 1.271}, "r2scan_gap_at_one_k_point_ev": 0.162, "largest_force_left_ev_angstrom": 0.102, "structure_from_learned_potential": {"lattice_angstrom": [[9.228, 5.328, 0.0], [-9.228, 5.328, 0.0], [0.0, 0.0, 46.582]], "sites_fractional": [["Si", 0.9972, 0.5056, 0.5878], ["Si", 0.166, 0.8383, 0.5871], ["Si", 0.0016, 0.0072, 0.5903], ["Si", 0.1679, 0.3455, 0.591], ["Si", 0.3304, 0.6708, 0.5872], ["Si", 0.3488, 0.1763, 0.5921], ["Si", 0.5069, 0.5139, 0.5894], ["Si", 0.6692, 0.8395, 0.5862], ["Si", 0.4927, 0.9957, 0.59], ["Si", 0.6716, 0.3432, 0.5876], ["Si", 0.8317, 0.6684, 0.5852], ["Si", 0.8322, 0.1709, 0.5874], ["C", 0.1641, 0.6699, 0.5738], ["C", 0.3345, 0.0062, 0.5753], ["C", 0.1739, 0.1754, 0.5791], ["C", 0.3354, 0.5053, 0.5759], ["C", 0.4996, 0.8367, 0.5744], ["C", 0.5043, 0.3437, 0.5761], ["C", 0.668, 0.6731, 0.5731], ["C", 0.837, 0.0065, 0.5746], ["C", 0.6613, 0.1676, 0.5764], ["C", 0.8342, 0.5031, 0.5726], ["C", 0.0, 0.84, 0.5754], ["C", 0.0006, 0.3386, 0.5753], ["Si", 0.1659, 0.6668, 0.5338], ["Si", 0.334, 0.0017, 0.5346], ["Si", 0.1685, 0.1685, 0.5359], ["Si", 0.3336, 0.5005, 0.5347], ["Si", 0.4996, 0.8341, 0.534], ["Si", 0.5003, 0.3351, 0.5348], ["Si", 0.6662, 0.6671, 0.5334], ["Si", 0.8345, 0.0011, 0.5341], ["Si", 0.6648, 0.1662, 0.5348], ["Si", 0.8334, 0.5, 0.5332], ["Si", 0.0003, 0.8351, 0.5343], ["Si", 0.0005, 0.3344, 0.5345], ["C", 0.1667, 0.5, 0.5209], ["C", 0.3333, 0.8333, 0.5209], ["C", 0.1667, 1.0, 0.5209], ["C", 0.3333, 0.3333, 0.5209], ["C", 0.5, 0.6667, 0.5209], ["C", 0.5, 0.1667, 0.5209], ["C", 0.6667, 0.5, 0.5209], ["C", 0.8333, 0.8333, 0.5209], ["C", 0.6667, 1.0, 0.5209], ["C", 0.8333, 0.3333, 0.5209], ["C", 0.0, 0.6667, 0.5209], ["C", 0.0, 0.1667, 0.5209], ["Si", 0.1667, 0.5, 0.4802], ["Si", 0.3333, 0.8333, 0.4802], ["Si", 0.1667, 1.0, 0.4802], ["Si", 0.3333, 0.3333, 0.4802], ["Si", 0.5, 0.6667, 0.4802], ["Si", 0.5, 0.1667, 0.4802], ["Si", 0.6667, 0.5, 0.4802], ["Si", 0.8333, 0.8333, 0.4802], ["Si", 0.6667, 1.0, 0.4802], ["Si", 0.8333, 0.3333, 0.4802], ["Si", 0.0, 0.6667, 0.4802], ["Si", 0.0, 0.1667, 0.4802], ["C", 0.1667, 0.6667, 0.4667], ["C", 0.3333, 0.0, 0.4667], ["C", 0.1667, 0.1667, 0.4667], ["C", 0.3333, 0.5, 0.4667], ["C", 0.5, 0.8333, 0.4667], ["C", 0.5, 0.3333, 0.4667], ["C", 0.6667, 0.6667, 0.4667], ["C", 0.8333, 0.0, 0.4667], ["C", 0.6667, 0.1667, 0.4667], ["C", 0.8333, 0.5, 0.4667], ["C", 0.0, 0.8333, 0.4667], ["C", 0.0, 0.3333, 0.4667], ["Si", 0.1667, 0.6667, 0.4261], ["Si", 0.3333, 0.0, 0.4261], ["Si", 0.1667, 0.1667, 0.4261], ["Si", 0.3333, 0.5, 0.4261], ["Si", 0.5, 0.8333, 0.4261], ["Si", 0.5, 0.3333, 0.4261], ["Si", 0.6667, 0.6667, 0.4261], ["Si", 0.8333, 0.0, 0.4261], ["Si", 0.6667, 0.1667, 0.4261], ["Si", 0.8333, 0.5, 0.4261], ["Si", 0.0, 0.8333, 0.4261], ["Si", 0.0, 0.3333, 0.4261], ["C", 1.0, 0.5, 0.4127], ["C", 0.1667, 0.8333, 0.4127], ["C", 0.0, 0.0, 0.4127], ["C", 0.1667, 0.3333, 0.4127], ["C", 0.3333, 0.6667, 0.4127], ["C", 0.3333, 0.1667, 0.4127], ["C", 0.5, 0.5, 0.4127], ["C", 0.6667, 0.8333, 0.4127], ["C", 0.5, 1.0, 0.4127], ["C", 0.6667, 0.3333, 0.4127], ["C", 0.8333, 0.6667, 0.4127], ["C", 0.8333, 0.1667, 0.4127], ["Si", 1.0, 0.5, 0.3721], ["Si", 0.1667, 0.8333, 0.3721], ["Si", 0.0, 0.0, 0.3721], ["Si", 0.1667, 0.3333, 0.3721], ["Si", 0.3333, 0.6667, 0.3721], ["Si", 0.3333, 0.1667, 0.3721], ["Si", 0.5, 0.5, 0.3721], ["Si", 0.6667, 0.8333, 0.3721], ["Si", 0.5, 1.0, 0.3721], ["Si", 0.6667, 0.3333, 0.3721], ["Si", 0.8333, 0.6667, 0.3721], ["Si", 0.8333, 0.1667, 0.3721], ["C", 0.1667, 0.6667, 0.3586], ["C", 0.3333, 0.0, 0.3586], ["C", 0.1667, 0.1667, 0.3586], ["C", 0.3333, 0.5, 0.3586], ["C", 0.5, 0.8333, 0.3586], ["C", 0.5, 0.3333, 0.3586], ["C", 0.6667, 0.6667, 0.3586], ["C", 0.8333, 0.0, 0.3586], ["C", 0.6667, 0.1667, 0.3586], ["C", 0.8333, 0.5, 0.3586], ["C", 0.0, 0.8333, 0.3586], ["C", 0.0, 0.3333, 0.3586], ["H", 0.1667, 0.6667, 0.3356], ["H", 0.3333, 0.0, 0.3356], ["H", 0.1667, 0.1667, 0.3356], ["H", 0.3333, 0.5, 0.3356], ["H", 0.5, 0.8333, 0.3356], ["H", 0.5, 0.3333, 0.3356], ["H", 0.6667, 0.6667, 0.3356], ["H", 0.8333, 0.0, 0.3356], ["H", 0.6667, 0.1667, 0.3356], ["H", 0.8333, 0.5, 0.3356], ["H", 0.0, 0.8333, 0.3356], ["H", 0.0, 0.3333, 0.3356], ["Si", 0.0088, 0.5063, 0.9989], ["Si", 0.1707, 0.8427, 0.0008], ["Si", 0.9933, 0.9943, 0.003], ["Si", 0.1636, 0.3281, 0.9993], ["Si", 0.3336, 0.6627, 0.002], ["Si", 0.324, 0.1669, 0.998], ["Si", 0.5005, 0.5017, 0.0003], ["Si", 0.6684, 0.8314, 0.0015], ["Si", 0.4948, 0.9982, 0.001], ["Si", 0.6649, 0.3284, 0.0001], ["Si", 0.8335, 0.6644, 0.0018], ["Si", 0.8267, 0.1636, 0.0007], ["C", 0.171, 0.6722, 0.0131], ["C", 0.3335, 0.0063, 0.014], ["C", 0.1615, 0.164, 0.0138], ["C", 0.3304, 0.4954, 0.0137], ["C", 0.4991, 0.8309, 0.0131], ["C", 0.4969, 0.3323, 0.0114], ["C", 0.6665, 0.6642, 0.015], ["C", 0.8298, 1.0, 0.0147], ["C", 0.6624, 0.1634, 0.0148], ["C", 0.8355, 0.4973, 0.012], ["C", 0.0005, 0.8308, 0.0149], ["C", 0.9991, 0.3337, 0.0117], ["Si", 0.1674, 0.6678, 0.0543], ["Si", 0.3335, 0.002, 0.0543], ["Si", 0.1662, 0.1665, 0.0543], ["Si", 0.3327, 0.4989, 0.0544], ["Si", 0.4999, 0.833, 0.0544], ["Si", 0.4992, 0.3327, 0.0534], ["Si", 0.6665, 0.666, 0.0548], ["Si", 0.8324, 0.0001, 0.0548], ["Si", 0.6657, 0.166, 0.0546], ["Si", 0.8339, 0.4992, 0.0537], ["Si", 0.0004, 0.8329, 0.0549], ["Si", 0.9998, 0.3335, 0.0536], ["C", 0.1667, 0.5, 0.0674], ["C", 0.3333, 0.8333, 0.0674], ["C", 0.1667, 1.0, 0.0674], ["C", 0.3333, 0.3333, 0.0674], ["C", 0.5, 0.6667, 0.0674], ["C", 0.5, 0.1667, 0.0674], ["C", 0.6667, 0.5, 0.0674], ["C", 0.8333, 0.8333, 0.0674], ["C", 0.6667, 1.0, 0.0674], ["C", 0.8333, 0.3333, 0.0674], ["C", 0.0, 0.6667, 0.0674], ["C", 0.0, 0.1667, 0.0674], ["Si", 0.1667, 0.5, 0.1081], ["Si", 0.3333, 0.8333, 0.1081], ["Si", 0.1667, 1.0, 0.1081], ["Si", 0.3333, 0.3333, 0.1081], ["Si", 0.5, 0.6667, 0.1081], ["Si", 0.5, 0.1667, 0.1081], ["Si", 0.6667, 0.5, 0.1081], ["Si", 0.8333, 0.8333, 0.1081], ["Si", 0.6667, 1.0, 0.1081], ["Si", 0.8333, 0.3333, 0.1081], ["Si", 0.0, 0.6667, 0.1081], ["Si", 0.0, 0.1667, 0.1081], ["C", 0.1667, 0.6667, 0.1216], ["C", 0.3333, 0.0, 0.1216], ["C", 0.1667, 0.1667, 0.1216], ["C", 0.3333, 0.5, 0.1216], ["C", 0.5, 0.8333, 0.1216], ["C", 0.5, 0.3333, 0.1216], ["C", 0.6667, 0.6667, 0.1216], ["C", 0.8333, 0.0, 0.1216], ["C", 0.6667, 0.1667, 0.1216], ["C", 0.8333, 0.5, 0.1216], ["C", 0.0, 0.8333, 0.1216], ["C", 0.0, 0.3333, 0.1216], ["Si", 0.1667, 0.6667, 0.1622], ["Si", 0.3333, 0.0, 0.1622], ["Si", 0.1667, 0.1667, 0.1622], ["Si", 0.3333, 0.5, 0.1622], ["Si", 0.5, 0.8333, 0.1622], ["Si", 0.5, 0.3333, 0.1622], ["Si", 0.6667, 0.6667, 0.1622], ["Si", 0.8333, 0.0, 0.1622], ["Si", 0.6667, 0.1667, 0.1622], ["Si", 0.8333, 0.5, 0.1622], ["Si", 0.0, 0.8333, 0.1622], ["Si", 0.0, 0.3333, 0.1622], ["C", 1.0, 0.5, 0.1756], ["C", 0.1667, 0.8333, 0.1756], ["C", 0.0, 0.0, 0.1756], ["C", 0.1667, 0.3333, 0.1756], ["C", 0.3333, 0.6667, 0.1756], ["C", 0.3333, 0.1667, 0.1756], ["C", 0.5, 0.5, 0.1756], ["C", 0.6667, 0.8333, 0.1756], ["C", 0.5, 1.0, 0.1756], ["C", 0.6667, 0.3333, 0.1756], ["C", 0.8333, 0.6667, 0.1756], ["C", 0.8333, 0.1667, 0.1756], ["Si", 1.0, 0.5, 0.2162], ["Si", 0.1667, 0.8333, 0.2162], ["Si", 0.0, 0.0, 0.2162], ["Si", 0.1667, 0.3333, 0.2162], ["Si", 0.3333, 0.6667, 0.2162], ["Si", 0.3333, 0.1667, 0.2162], ["Si", 0.5, 0.5, 0.2162], ["Si", 0.6667, 0.8333, 0.2162], ["Si", 0.5, 1.0, 0.2162], ["Si", 0.6667, 0.3333, 0.2162], ["Si", 0.8333, 0.6667, 0.2162], ["Si", 0.8333, 0.1667, 0.2162], ["C", 0.1667, 0.6667, 0.2297], ["C", 0.3333, 0.0, 0.2297], ["C", 0.1667, 0.1667, 0.2297], ["C", 0.3333, 0.5, 0.2297], ["C", 0.5, 0.8333, 0.2297], ["C", 0.5, 0.3333, 0.2297], ["C", 0.6667, 0.6667, 0.2297], ["C", 0.8333, 0.0, 0.2297], ["C", 0.6667, 0.1667, 0.2297], ["C", 0.8333, 0.5, 0.2297], ["C", 0.0, 0.8333, 0.2297], ["C", 0.0, 0.3333, 0.2297], ["H", 0.1667, 0.6667, 0.2527], ["H", 0.3333, 0.0, 0.2527], ["H", 0.1667, 0.1667, 0.2527], ["H", 0.3333, 0.5, 0.2527], ["H", 0.5, 0.8333, 0.2527], ["H", 0.5, 0.3333, 0.2527], ["H", 0.6667, 0.6667, 0.2527], ["H", 0.8333, 0.0, 0.2527], ["H", 0.6667, 0.1667, 0.2527], ["H", 0.8333, 0.5, 0.2527], ["H", 0.0, 0.8333, 0.2527], ["H", 0.0, 0.3333, 0.2527], ["O", 0.1781, 0.8372, 0.6221], ["O", 0.3149, 0.6812, 0.6219], ["O", 0.2624, 0.7642, 0.9287], ["O", 0.2506, 0.2691, 0.7147], ["O", 0.7953, 0.1516, 0.9659], ["O", 0.9868, 0.5129, 0.763], ["Si", 0.6519, 0.107, 0.7513], ["O", 0.9494, 0.0146, 0.8723], ["N", 0.2182, 0.8445, 0.8465], ["O", 0.9639, 0.9656, 0.9689], ["Si", 0.1383, 0.4616, 0.8808], ["O", 0.3892, 0.1469, 0.8303], ["Si", 0.2459, 0.9909, 0.8313], ["O", 0.6692, 0.38, 0.8317], ["O", 0.7093, 0.4984, 0.781], ["Si", 0.421, 0.3371, 0.7082], ["Si", 0.6125, 0.7016, 0.6428], ["O", 0.6712, 0.8367, 0.621], ["Si", 0.1872, 0.6033, 0.9412], ["Si", 0.3252, 0.3448, 0.8799], ["Si", 0.8372, 0.82, 0.9533], ["O", 0.4715, 0.4801, 0.6879], ["O", 0.6238, 0.7538, 0.8685], ["O", 0.496, 0.7096, 0.6634], ["O", 0.9735, 0.1564, 0.8238], ["O", 0.9759, 0.5122, 0.6229], ["O", 0.1274, 0.2162, 0.6655], ["O", 0.9566, 0.3236, 0.6663], ["O", 0.7375, 0.0862, 0.7793], ["Si", 0.415, 0.7866, 0.7369], ["O", 0.0518, 0.1169, 0.9239], ["O", 0.1934, 0.8764, 0.9661], ["O", 0.6965, 0.371, 0.6231], ["O", 0.8357, 0.678, 0.9666], ["O", 0.247, 0.7198, 0.7232], ["O", 0.7035, 0.6405, 0.8282], ["Si", 0.601, 0.8351, 0.8945], ["Si", 0.0432, 0.6433, 0.7851], ["Si", 0.5255, 0.2721, 0.8488], ["O", 0.8439, 0.0462, 0.6676], ["O", 0.2908, 0.1671, 0.9628], ["O", 0.0107, 0.939, 0.6789], ["Si", 0.8976, 0.7693, 0.6771], ["N", 0.491, 0.0035, 0.9637], ["Ti", 0.9662, 0.3767, 0.7354], ["O", 0.344, 0.6466, 0.9642], ["O", 0.3851, 0.7175, 0.7691], ["O", 0.7553, 0.4504, 0.6702], ["Si", 0.0335, 0.1698, 0.8554], ["Si", 0.8138, 0.172, 0.656], ["O", 0.4594, 0.6803, 0.7187], ["Si", 0.7578, 0.5369, 0.8145], ["O", 0.8641, 0.6903, 0.7083], ["Si", 0.305, 0.8147, 0.6366], ["O", 0.9633, 0.6778, 0.6613], ["N", 0.523, 0.9606, 0.7369], ["Si", 0.6548, 0.1553, 0.9521], ["O", 0.6583, 0.1621, 0.9183], ["Si", 0.5132, 0.6704, 0.951], ["O", 0.3142, 0.3122, 0.9149], ["N", 0.437, 0.6373, 0.8234], ["Si", 0.1113, 0.6719, 0.8363], ["Ti", 0.8348, 0.0201, 0.7985], ["O", 0.7431, 0.7303, 0.6641], ["Si", 0.2037, 0.2234, 0.9406], ["Si", 0.5212, 0.0685, 0.8969], ["Si", 0.3415, 0.6011, 0.7942], ["O", 0.1795, 0.6382, 0.8052], ["Si", 0.997, 0.0549, 0.6588], ["N", 0.4723, 0.3677, 0.7435], ["O", 0.0187, 0.2939, 0.874], ["O", 0.9969, 0.0085, 0.6254], ["O", 0.1687, 0.3207, 0.9639], ["O", 0.5085, 0.7005, 0.9179], ["O", 0.4584, 0.9596, 0.6255], ["O", 0.1174, 0.9896, 0.8141], ["O", 0.5284, 0.5476, 0.6244], ["O", 0.3742, 0.0322, 0.9157], ["O", 0.8165, 0.6445, 0.6195], ["Si", 0.414, 0.5944, 0.6889], ["O", 0.2844, 0.4374, 0.7824], ["O", 0.7989, 0.2124, 0.7313], ["O", 0.1656, 0.3827, 0.6252], ["O", 0.8271, 0.169, 0.6218], ["O", 0.1877, 0.106, 0.7649], ["O", 0.0008, 0.5342, 0.7029], ["O", 0.4716, 0.2444, 0.6876], ["O", 0.0855, 0.8058, 0.7731], ["O", 0.7065, 0.8851, 0.821], ["O", 0.4041, 0.1908, 0.6263], ["O", 0.751, 0.9642, 0.9092], ["Ti", 0.5598, 0.2507, 0.6545], ["O", 0.0876, 0.3235, 0.7444], ["Si", 0.9149, 0.9902, 0.9057], ["O", 0.1028, 0.5673, 0.8626], ["Si", 0.1254, 0.3663, 0.6595], ["N", 0.6723, 0.8096, 0.9645], ["O", 0.5562, 0.1728, 0.8704], ["O", 0.8844, 0.8358, 0.9202], ["O", 0.1364, 0.4904, 0.9156], ["O", 0.2025, 0.2124, 0.8608], ["Si", 0.8532, 0.5387, 0.6392], ["Si", 0.3294, 0.9251, 0.9434], ["Si", 0.0746, 0.9534, 0.7798], ["O", 0.2974, 0.4799, 0.8765], ["O", 0.4768, 0.3677, 0.8683], ["O", 0.055, 0.5378, 0.9643], ["O", 0.9138, 0.9297, 0.7774], ["N", 0.227, 0.5136, 0.682], ["N", 0.9459, 0.6127, 0.8172], ["Si", 0.6291, 0.3808, 0.7548], ["O", 0.6613, 0.161, 0.6644], ["O", 0.6632, 0.3031, 0.9654], ["Ti", 0.2561, 0.2963, 0.7541], ["O", 0.4974, 0.5219, 0.9648], ["Si", 0.6063, 0.7201, 0.8334], ["Si", 0.8408, 0.5309, 0.7013], ["Si", 0.1795, 0.6416, 0.693], ["O", 0.5078, 0.9148, 0.8892], ["O", 0.7446, 0.4313, 0.7273], ["O", 0.2536, 0.7745, 0.6696], ["O", 0.6088, 0.2257, 0.7642]]}, "structure_after_r2scan": {"lattice_angstrom": [[9.228, 5.328, 0.0], [-9.228, 5.328, 0.0], [0.0, 0.0, 46.582]], "sites_fractional": [["Si", 0.9972, 0.5027, 0.5875], ["Si", 0.1666, 0.8357, 0.5871], ["Si", 0.0017, 0.0042, 0.5902], ["Si", 0.1678, 0.3426, 0.5907], ["Si", 0.3309, 0.6685, 0.5869], ["Si", 0.3483, 0.1732, 0.5917], ["Si", 0.507, 0.5113, 0.5891], ["Si", 0.6692, 0.8365, 0.5864], ["Si", 0.493, 0.9936, 0.5897], ["Si", 0.6712, 0.3406, 0.5875], ["Si", 0.8318, 0.6656, 0.5853], ["Si", 0.8329, 0.1685, 0.5875], ["C", 0.1645, 0.6676, 0.5737], ["C", 0.3344, 0.0036, 0.5749], ["C", 0.1734, 0.173, 0.5789], ["C", 0.3353, 0.503, 0.5757], ["C", 0.5004, 0.8347, 0.5743], ["C", 0.5042, 0.3415, 0.5758], ["C", 0.6688, 0.6712, 0.573], ["C", 0.8367, 0.0041, 0.5746], ["C", 0.6621, 0.1658, 0.5764], ["C", 0.8342, 0.5009, 0.5724], ["C", 0.0003, 0.8374, 0.5753], ["C", 0.0005, 0.3362, 0.5751], ["Si", 0.1658, 0.6663, 0.5339], ["Si", 0.3339, 0.0012, 0.5346], ["Si", 0.1685, 0.1681, 0.536], ["Si", 0.3336, 0.5001, 0.5348], ["Si", 0.4999, 0.8338, 0.5342], ["Si", 0.5003, 0.3348, 0.5349], ["Si", 0.6664, 0.6669, 0.5336], ["Si", 0.8344, 0.0006, 0.5343], ["Si", 0.6648, 0.1658, 0.5349], ["Si", 0.8333, 0.4996, 0.5332], ["Si", 0.0002, 0.8345, 0.5345], ["Si", 0.0005, 0.334, 0.5346], ["C", 0.1667, 0.5, 0.5209], ["C", 0.3333, 0.8333, 0.5209], ["C", 0.1667, 1.0, 0.5209], ["C", 0.3333, 0.3333, 0.5209], ["C", 0.5, 0.6667, 0.5209], ["C", 0.5, 0.1667, 0.5209], ["C", 0.6667, 0.5, 0.5209], ["C", 0.8333, 0.8333, 0.5209], ["C", 0.6667, 1.0, 0.5209], ["C", 0.8333, 0.3333, 0.5209], ["C", 0.0, 0.6667, 0.5209], ["C", 0.0, 0.1667, 0.5209], ["Si", 0.1667, 0.5, 0.4802], ["Si", 0.3333, 0.8333, 0.4802], ["Si", 0.1667, 1.0, 0.4802], ["Si", 0.3333, 0.3333, 0.4802], ["Si", 0.5, 0.6667, 0.4802], ["Si", 0.5, 0.1667, 0.4802], ["Si", 0.6667, 0.5, 0.4802], ["Si", 0.8333, 0.8333, 0.4802], ["Si", 0.6667, 1.0, 0.4802], ["Si", 0.8333, 0.3333, 0.4802], ["Si", 0.0, 0.6667, 0.4802], ["Si", 0.0, 0.1667, 0.4802], ["C", 0.1667, 0.6667, 0.4667], ["C", 0.3333, 0.0, 0.4667], ["C", 0.1667, 0.1667, 0.4667], ["C", 0.3333, 0.5, 0.4667], ["C", 0.5, 0.8333, 0.4667], ["C", 0.5, 0.3333, 0.4667], ["C", 0.6667, 0.6667, 0.4667], ["C", 0.8333, 0.0, 0.4667], ["C", 0.6667, 0.1667, 0.4667], ["C", 0.8333, 0.5, 0.4667], ["C", 0.0, 0.8333, 0.4667], ["C", 0.0, 0.3333, 0.4667], ["Si", 0.1667, 0.6667, 0.4261], ["Si", 0.3333, 0.0, 0.4261], ["Si", 0.1667, 0.1667, 0.4261], ["Si", 0.3333, 0.5, 0.4261], ["Si", 0.5, 0.8333, 0.4261], ["Si", 0.5, 0.3333, 0.4261], ["Si", 0.6667, 0.6667, 0.4261], ["Si", 0.8333, 0.0, 0.4261], ["Si", 0.6667, 0.1667, 0.4261], ["Si", 0.8333, 0.5, 0.4261], ["Si", 0.0, 0.8333, 0.4261], ["Si", 0.0, 0.3333, 0.4261], ["C", 1.0, 0.5, 0.4127], ["C", 0.1667, 0.8333, 0.4127], ["C", 0.0, 0.0, 0.4127], ["C", 0.1667, 0.3333, 0.4127], ["C", 0.3333, 0.6667, 0.4127], ["C", 0.3333, 0.1667, 0.4127], ["C", 0.5, 0.5, 0.4127], ["C", 0.6667, 0.8333, 0.4127], ["C", 0.5, 1.0, 0.4127], ["C", 0.6667, 0.3333, 0.4127], ["C", 0.8333, 0.6667, 0.4127], ["C", 0.8333, 0.1667, 0.4127], ["Si", 1.0, 0.5, 0.3721], ["Si", 0.1667, 0.8333, 0.3721], ["Si", 0.0, 0.0, 0.3721], ["Si", 0.1667, 0.3333, 0.3721], ["Si", 0.3333, 0.6667, 0.3721], ["Si", 0.3333, 0.1667, 0.3721], ["Si", 0.5, 0.5, 0.3721], ["Si", 0.6667, 0.8333, 0.3721], ["Si", 0.5, 1.0, 0.3721], ["Si", 0.6667, 0.3333, 0.3721], ["Si", 0.8333, 0.6667, 0.3721], ["Si", 0.8333, 0.1667, 0.3721], ["C", 0.1667, 0.6667, 0.3586], ["C", 0.3333, 0.0, 0.3586], ["C", 0.1667, 0.1667, 0.3586], ["C", 0.3333, 0.5, 0.3586], ["C", 0.5, 0.8333, 0.3586], ["C", 0.5, 0.3333, 0.3586], ["C", 0.6667, 0.6667, 0.3586], ["C", 0.8333, 0.0, 0.3586], ["C", 0.6667, 0.1667, 0.3586], ["C", 0.8333, 0.5, 0.3586], ["C", 0.0, 0.8333, 0.3586], ["C", 0.0, 0.3333, 0.3586], ["H", 0.1667, 0.6667, 0.3356], ["H", 0.3333, 0.0, 0.3356], ["H", 0.1667, 0.1667, 0.3356], ["H", 0.3333, 0.5, 0.3356], ["H", 0.5, 0.8333, 0.3356], ["H", 0.5, 0.3333, 0.3356], ["H", 0.6667, 0.6667, 0.3356], ["H", 0.8333, 0.0, 0.3356], ["H", 0.6667, 0.1667, 0.3356], ["H", 0.8333, 0.5, 0.3356], ["H", 0.0, 0.8333, 0.3356], ["H", 0.0, 0.3333, 0.3356], ["Si", 0.0081, 0.5027, 0.9982], ["Si", 0.1696, 0.8392, 0.0003], ["Si", 0.9929, 0.9918, 0.0025], ["Si", 0.1635, 0.3248, 0.9987], ["Si", 0.3332, 0.6597, 0.0015], ["Si", 0.3237, 0.1632, 0.9979], ["Si", 0.5001, 0.4987, 0.0], ["Si", 0.6683, 0.8289, 0.001], ["Si", 0.4938, 0.995, 0.0006], ["Si", 0.6641, 0.3256, 0.9994], ["Si", 0.8328, 0.6617, 0.0015], ["Si", 0.826, 0.1608, 0.0002], ["C", 0.1701, 0.6691, 0.0128], ["C", 0.3325, 0.0028, 0.0139], ["C", 0.1611, 0.1612, 0.0136], ["C", 0.3298, 0.4929, 0.0135], ["C", 0.4986, 0.8284, 0.0129], ["C", 0.4969, 0.3298, 0.0112], ["C", 0.666, 0.6618, 0.0149], ["C", 0.8297, 0.998, 0.0145], ["C", 0.6619, 0.1612, 0.0146], ["C", 0.835, 0.4947, 0.0117], ["C", 0.0002, 0.8284, 0.0147], ["C", 0.9987, 0.3307, 0.0114], ["Si", 0.1673, 0.6674, 0.054], ["Si", 0.3333, 0.0015, 0.0541], ["Si", 0.1659, 0.1658, 0.0541], ["Si", 0.3325, 0.4983, 0.0541], ["Si", 0.4999, 0.8325, 0.0541], ["Si", 0.4991, 0.3323, 0.0533], ["Si", 0.6664, 0.6656, 0.0546], ["Si", 0.8322, 0.9997, 0.0546], ["Si", 0.6654, 0.1655, 0.0544], ["Si", 0.8339, 0.4987, 0.0535], ["Si", 0.0006, 0.8325, 0.0546], ["Si", 0.9997, 0.3328, 0.0533], ["C", 0.1667, 0.5, 0.0674], ["C", 0.3333, 0.8333, 0.0674], ["C", 0.1667, 1.0, 0.0674], ["C", 0.3333, 0.3333, 0.0674], ["C", 0.5, 0.6667, 0.0674], ["C", 0.5, 0.1667, 0.0674], ["C", 0.6667, 0.5, 0.0674], ["C", 0.8333, 0.8333, 0.0674], ["C", 0.6667, 1.0, 0.0674], ["C", 0.8333, 0.3333, 0.0674], ["C", 0.0, 0.6667, 0.0674], ["C", 0.0, 0.1667, 0.0674], ["Si", 0.1667, 0.5, 0.1081], ["Si", 0.3333, 0.8333, 0.1081], ["Si", 0.1667, 1.0, 0.1081], ["Si", 0.3333, 0.3333, 0.1081], ["Si", 0.5, 0.6667, 0.1081], ["Si", 0.5, 0.1667, 0.1081], ["Si", 0.6667, 0.5, 0.1081], ["Si", 0.8333, 0.8333, 0.1081], ["Si", 0.6667, 1.0, 0.1081], ["Si", 0.8333, 0.3333, 0.1081], ["Si", 0.0, 0.6667, 0.1081], ["Si", 0.0, 0.1667, 0.1081], ["C", 0.1667, 0.6667, 0.1216], ["C", 0.3333, 0.0, 0.1216], ["C", 0.1667, 0.1667, 0.1216], ["C", 0.3333, 0.5, 0.1216], ["C", 0.5, 0.8333, 0.1216], ["C", 0.5, 0.3333, 0.1216], ["C", 0.6667, 0.6667, 0.1216], ["C", 0.8333, 0.0, 0.1216], ["C", 0.6667, 0.1667, 0.1216], ["C", 0.8333, 0.5, 0.1216], ["C", 0.0, 0.8333, 0.1216], ["C", 0.0, 0.3333, 0.1216], ["Si", 0.1667, 0.6667, 0.1622], ["Si", 0.3333, 0.0, 0.1622], ["Si", 0.1667, 0.1667, 0.1622], ["Si", 0.3333, 0.5, 0.1622], ["Si", 0.5, 0.8333, 0.1622], ["Si", 0.5, 0.3333, 0.1622], ["Si", 0.6667, 0.6667, 0.1622], ["Si", 0.8333, 0.0, 0.1622], ["Si", 0.6667, 0.1667, 0.1622], ["Si", 0.8333, 0.5, 0.1622], ["Si", 0.0, 0.8333, 0.1622], ["Si", 0.0, 0.3333, 0.1622], ["C", 1.0, 0.5, 0.1756], ["C", 0.1667, 0.8333, 0.1756], ["C", 0.0, 0.0, 0.1756], ["C", 0.1667, 0.3333, 0.1756], ["C", 0.3333, 0.6667, 0.1756], ["C", 0.3333, 0.1667, 0.1756], ["C", 0.5, 0.5, 0.1756], ["C", 0.6667, 0.8333, 0.1756], ["C", 0.5, 1.0, 0.1756], ["C", 0.6667, 0.3333, 0.1756], ["C", 0.8333, 0.6667, 0.1756], ["C", 0.8333, 0.1667, 0.1756], ["Si", 1.0, 0.5, 0.2162], ["Si", 0.1667, 0.8333, 0.2162], ["Si", 0.0, 0.0, 0.2162], ["Si", 0.1667, 0.3333, 0.2162], ["Si", 0.3333, 0.6667, 0.2162], ["Si", 0.3333, 0.1667, 0.2162], ["Si", 0.5, 0.5, 0.2162], ["Si", 0.6667, 0.8333, 0.2162], ["Si", 0.5, 1.0, 0.2162], ["Si", 0.6667, 0.3333, 0.2162], ["Si", 0.8333, 0.6667, 0.2162], ["Si", 0.8333, 0.1667, 0.2162], ["C", 0.1667, 0.6667, 0.2297], ["C", 0.3333, 0.0, 0.2297], ["C", 0.1667, 0.1667, 0.2297], ["C", 0.3333, 0.5, 0.2297], ["C", 0.5, 0.8333, 0.2297], ["C", 0.5, 0.3333, 0.2297], ["C", 0.6667, 0.6667, 0.2297], ["C", 0.8333, 0.0, 0.2297], ["C", 0.6667, 0.1667, 0.2297], ["C", 0.8333, 0.5, 0.2297], ["C", 0.0, 0.8333, 0.2297], ["C", 0.0, 0.3333, 0.2297], ["H", 0.1667, 0.6667, 0.2527], ["H", 0.3333, 0.0, 0.2527], ["H", 0.1667, 0.1667, 0.2527], ["H", 0.3333, 0.5, 0.2527], ["H", 0.5, 0.8333, 0.2527], ["H", 0.5, 0.3333, 0.2527], ["H", 0.6667, 0.6667, 0.2527], ["H", 0.8333, 0.0, 0.2527], ["H", 0.6667, 0.1667, 0.2527], ["H", 0.8333, 0.5, 0.2527], ["H", 0.0, 0.8333, 0.2527], ["H", 0.0, 0.3333, 0.2527], ["O", 0.1798, 0.8331, 0.6219], ["O", 0.3172, 0.6794, 0.6216], ["O", 0.2596, 0.7556, 0.9283], ["O", 0.2577, 0.2594, 0.7146], ["O", 0.7931, 0.1467, 0.9655], ["O", 0.9958, 0.4991, 0.7621], ["Si", 0.6654, 0.0947, 0.75], ["O", 0.9541, 0.0007, 0.8718], ["N", 0.2314, 0.8306, 0.8456], ["O", 0.9625, 0.961, 0.9685], ["Si", 0.1442, 0.4481, 0.8804], ["O", 0.3954, 0.1356, 0.829], ["Si", 0.2556, 0.976, 0.8306], ["O", 0.6761, 0.3659, 0.8316], ["O", 0.7178, 0.4832, 0.781], ["Si", 0.4278, 0.3253, 0.7081], ["Si", 0.6145, 0.6955, 0.643], ["O", 0.6707, 0.8303, 0.6211], ["Si", 0.1865, 0.5945, 0.9406], ["Si", 0.3308, 0.3312, 0.8796], ["Si", 0.8362, 0.8152, 0.953], ["O", 0.4756, 0.4673, 0.6874], ["O", 0.6316, 0.7453, 0.8678], ["O", 0.4977, 0.6996, 0.664], ["O", 0.9848, 0.1421, 0.823], ["O", 0.9748, 0.5061, 0.6225], ["O", 0.1316, 0.2092, 0.6649], ["O", 0.9603, 0.3173, 0.6662], ["O", 0.7579, 0.0763, 0.7772], ["Si", 0.4256, 0.7747, 0.7371], ["O", 0.0541, 0.1095, 0.9235], ["O", 0.1921, 0.8702, 0.9655], ["O", 0.6949, 0.3656, 0.6231], ["O", 0.8347, 0.6737, 0.9665], ["O", 0.2589, 0.7125, 0.723], ["O", 0.7104, 0.626, 0.828], ["Si", 0.6048, 0.8241, 0.8935], ["Si", 0.0514, 0.6273, 0.7846], ["Si", 0.5308, 0.258, 0.8481], ["O", 0.8468, 0.039, 0.6671], ["O", 0.2904, 0.1597, 0.9627], ["O", 0.0143, 0.932, 0.6786], ["Si", 0.9003, 0.7623, 0.6772], ["N", 0.489, 0.9991, 0.9632], ["Ti", 0.9759, 0.3627, 0.7344], ["O", 0.3453, 0.6429, 0.9636], ["O", 0.392, 0.7069, 0.7694], ["O", 0.7619, 0.4437, 0.6703], ["Si", 0.0401, 0.1561, 0.855], ["Si", 0.8171, 0.1656, 0.6561], ["O", 0.4649, 0.6635, 0.7194], ["Si", 0.7659, 0.5231, 0.8144], ["O", 0.8678, 0.6812, 0.7081], ["Si", 0.3064, 0.8114, 0.6367], ["O", 0.9663, 0.674, 0.6604], ["N", 0.5378, 0.9475, 0.7357], ["Si", 0.6525, 0.15, 0.9517], ["O", 0.6559, 0.1521, 0.9178], ["Si", 0.5142, 0.6651, 0.9505], ["O", 0.3182, 0.3015, 0.9148], ["N", 0.4434, 0.6223, 0.8231], ["Si", 0.1202, 0.6585, 0.8359], ["Ti", 0.8457, 0.0037, 0.7975], ["O", 0.7462, 0.724, 0.664], ["Si", 0.2052, 0.2167, 0.9403], ["Si", 0.5204, 0.0543, 0.8963], ["Si", 0.3475, 0.588, 0.7942], ["O", 0.186, 0.6204, 0.8049], ["Si", 0.0, 0.0478, 0.6587], ["N", 0.4814, 0.3531, 0.7429], ["O", 0.0248, 0.2799, 0.8737], ["O", 0.9982, 0.002, 0.6252], ["O", 0.1703, 0.3152, 0.9634], ["O", 0.5127, 0.6894, 0.9173], ["O", 0.4588, 0.9574, 0.6252], ["O", 0.1261, 0.9718, 0.8133], ["O", 0.5291, 0.5436, 0.624], ["O", 0.3725, 0.0205, 0.9146], ["O", 0.8146, 0.6368, 0.6194], ["Si", 0.4187, 0.5818, 0.6893], ["O", 0.291, 0.4255, 0.7814], ["O", 0.8075, 0.2013, 0.7289], ["O", 0.1666, 0.3775, 0.6249], ["O", 0.8311, 0.1658, 0.6217], ["O", 0.197, 0.0894, 0.764], ["O", 0.0092, 0.5298, 0.7025], ["O", 0.4717, 0.2304, 0.6866], ["O", 0.0957, 0.7897, 0.7722], ["O", 0.7123, 0.8689, 0.8194], ["O", 0.4046, 0.1849, 0.6254], ["O", 0.7539, 0.9564, 0.9082], ["Ti", 0.5573, 0.2367, 0.6535], ["O", 0.0902, 0.3024, 0.7439], ["Si", 0.9178, 0.9818, 0.9052], ["O", 0.108, 0.5523, 0.8622], ["Si", 0.1289, 0.3591, 0.6595], ["N", 0.6717, 0.8057, 0.964], ["O", 0.5579, 0.1536, 0.869], ["O", 0.8856, 0.828, 0.9201], ["O", 0.1429, 0.4814, 0.9153], ["O", 0.2083, 0.1977, 0.8608], ["Si", 0.8536, 0.5326, 0.6394], ["Si", 0.328, 0.9171, 0.9428], ["Si", 0.0843, 0.9371, 0.7789], ["O", 0.3031, 0.4664, 0.8759], ["O", 0.4817, 0.3518, 0.8682], ["O", 0.0545, 0.5304, 0.9637], ["O", 0.9229, 0.9123, 0.7763], ["N", 0.2319, 0.505, 0.682], ["N", 0.9544, 0.5986, 0.8166], ["Si", 0.6378, 0.3663, 0.7547], ["O", 0.6634, 0.1523, 0.6636], ["O", 0.6617, 0.2985, 0.9647], ["Ti", 0.2644, 0.282, 0.7541], ["O", 0.4974, 0.5175, 0.9646], ["Si", 0.6123, 0.7052, 0.8326], ["Si", 0.8475, 0.5226, 0.7015], ["Si", 0.1874, 0.6351, 0.6931], ["O", 0.5081, 0.9006, 0.8893], ["O", 0.7531, 0.4208, 0.7271], ["O", 0.2564, 0.768, 0.6696], ["O", 0.6207, 0.2115, 0.7635]]}, "definitions": "The barrier for holes is the channel's valence edge less the insulator's, and that for electrons is the insulator's conduction edge less the channel's. By our own rule, the glass's valence edge passes over one filled level for every 20 anions, which in oxides usually puts it 0.2 to 0.7 eV under the highest, and with nitrogen can put it further. Its conduction edge passes over up to as many empty levels that are spread over fewer than ten atoms.", "notes_on_the_results": {"known_limit": "Against 12 measured cases on GaN and SiC, ten of this method's conduction edges were within about 0.8 eV, as often high as low. MgO's was about 3 eV too low, and that of an oxide of Al and Ti 1.5 eV too high. So a change in the barrier for electrons between insulators was no better than predicting none. "}, "run_times": ["r²SCAN and HSE06 on the channel's crystal (8 atoms): 8 s on 16 vCPUs (Intel Xeon).", "melt, quench and vibrations of the glass with PET-MAD, 6 runs (116 atoms): 2,760 to 3,113 s each on 4 vCPUs (AMD EPYC).", "r²SCAN relaxation of the glass in the DFT code, 6 runs (116 atoms): 142 to 260 s each on 16 vCPUs (AMD EPYC).", "levels of the glass in the DFT code, once with HSE06 and twice with dielectric-dependent PBE0, 6 runs (116 atoms): 180 to 379 s each on 16 vCPUs (AMD EPYC, Intel Xeon).", "melt and quench of the insulator on the channel with PET-MAD, 10 runs (290 atoms): 681 to 2,404 s each on 16 vCPUs (AMD EPYC, Intel Xeon).", "r²SCAN relaxation of the stack in the DFT code, 10 runs (386 atoms): 150 to 489 s each on 16 vCPUs (AMD EPYC, Intel Xeon)."]}